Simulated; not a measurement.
{"formula": "Co5InAl4", "space_group": "P4/mmm", "property": "plasma frequency and Fermi velocity", "method": {"name": "r²SCAN", "program": "The DFT code and BoltzTraP2 26.3.1", "known_error": "In our tests on 28 metals, its plasma frequencies missed the measured ones by 13% in the median and were mostly too high, most of all in the magnets Fe and FeSn, at 1.7 and 2.6 times the measured."}, "notes": ["BoltzTraP2 interpolated the bands from 14469 irreducible k-points. The sums over the Fermi surface are at 300 K, without spin–orbit coupling, averaged over magnetic domains. The plasma frequency is Drude's, unscreened. All electrons are taken to have one mean free path λ, which isn't calculated. Correlations that make electrons heavier are left out.", "These are the figures of the magnetic order that is given, and can change much with that order.", "The remaining notes are on the crystal's structure and ground state.", "r²SCAN puts the magnetic metals Cr, Fe and Co too low in energy beside many of their compounds, so one that has been made can seem unstable, most of all where that element is among its competing phases.", "r²SCAN can give a metal moments that are too large, or that the real one lacks, and can choose the wrong order."], "caution": "The crystal's structure or ground state is in some doubt; see the notes after the results.", "values": {"plasma_frequency_eV": 3.37, "rms_fermi_velocity_1e5_m_per_s": 4.55, "resistivity_times_mean_free_path_1e-16_ohm_m2": 21.2, "lowest_plasma_frequency_eV": 3.02, "highest_plasma_frequency_eV": 3.52, "resistivity_times_mean_free_path_along_best_axis_1e-16_ohm_m2": 18.9, "resistivity_times_mean_free_path_along_worst_axis_1e-16_ohm_m2": 27.7}, "structure": {"cell": {"a": 2.877, "c": 14.66}, "sites": [["Co", "1a", 0, 0, 0], ["Co", "2g", 0, 0, 0.19], ["Co", "2g", 0, 0, 0.38], ["In", "1d", 0.5, 0.5, 0.5], ["Al", "2h", 0.5, 0.5, 0.0955], ["Al", "2h", 0.5, 0.5, 0.2869]], "relaxed_in": "r²SCAN", "starting_structure": "a calculated one from the Alexandria database"}, "ground_state": {"method": "r²SCAN", "program": "dft", "energy_above_hull_meV_per_atom": 65, "magnetic_order": "antiferromagnetic"}, "notes_on_the_results": {"notes": ["The plasma frequency is 3.52 eV in the ab plane and 3.02 along c, with a root mean square of 3.37. On their own k-mesh, these sums have 0.25 states per eV and atom at the Fermi level.", "The resistivity times λ is 18.9 × 10⁻¹⁶ Ω m² in the ab plane and 27.7 along c, with a harmonic mean of 21.2.", "The remaining notes are on the crystal's structure and ground state.", "In its magnetic order, a distortion strains the crystal by up to 1.2%, which is averaged out in the structure that is given."]}, "run_times": {"this_property": ["r²SCAN single point with band energies, 77 runs (20 atoms, 432 k-points, spin-polarised): from 34 s (bands at 72 k-points) to 97 s (bands at 381 k-points) on 16 vCPUs (AMD EPYC), summing to 76 min.", "BoltzTraP2, band interpolation and Boltzmann transport, 5 runs (20 atoms, 22 bands): from 7 s (72 irreducible k-points) to 58 s (2,640 irreducible k-points) on 4 vCPUs (AMD EPYC), summing to 96 s.", "BoltzTraP2, band interpolation and Boltzmann transport, 2 runs (20 atoms, 22 bands): 3.3 min (7,191 irreducible k-points) and 13 min (14,469 irreducible k-points) on 32 vCPUs (AMD EPYC).", "Together these used 29 vCPU-hours."]}}